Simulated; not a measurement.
{"formula": "Pd7CuAs2", "space_group": "I4/mmm", "property": "optical response and colour of a metal", "method": {"name": "r²SCAN", "program": "dft", "known_error": "In our tests on 21 metals, its reflectance near 633 nm missed the measured one by 4 percentage points in the median, but by 19 to 28 in copper, TiN and AuAl₂, and in an earlier test by 38 in VN."}, "notes": ["The spectrum is that of independent particles, without local fields or spin–orbit coupling. The free electrons' damping isn't calculated, but taken as 0.1 eV. The transitions between bands are smeared by 0.1 eV, and their lifetimes, which would smooth peaks and dips, are left out.", "A reflectance is a flat surface's at normal incidence, and the colour is that of its mirror reflection in daylight. They and ε are means over polarisations. The film is free-standing and has that mean ε, and the sunlight is AM1.5G. The sphere is far smaller than the wavelength, and a value for a range is a mean over photon energy.", "The lowest plasmon is taken as the first energy at which ε₁ rises through zero with an ε₂ under 2, or under 5 if that zero is sharp."], "values": {"unscreened_plasma_energy_of_free_electrons_eV": 4.75, "least_unscreened_plasma_energy_over_polarisations_eV": 4.24, "polarisation_of_plasmon_and_onset": "along c", "lowest_plasmon_eV": null, "interband_onset_eV": null, "reflectance_percent": {"450 nm": 54, "550 nm": 51, "633 nm": 56, "650 nm": 56}, "permittivity_at_633_nm": {"ε1": -4.2, "ε2": 16}, "interband_ε2": {"0.5 eV": 75, "0.75 eV": 40, "1 eV": 33, "1.25 eV": 25, "1.5 eV": 17, "2 eV": 15, "3 eV": 12, "5 eV": 5.2}, "plasmonic_quality_−ε1/ε2_at_633_nm": 0.27, "colour_CIELAB": {"L*": 78, "a*": 3, "b*": -1, "C*": 3}, "sunlight_absorbed_by_an_opaque_piece_percent": 36, "daylight_through_a_10_nm_film_percent": 29, "width_of_hyperbolic_range_eV": 0.0, "absorption_of_a_small_sphere_in_water_um2_per_um3": {"400 to 700 nm": 18, "700 to 1350 nm": 5.7}, "mean_interband_ε2_from_800_to_2500_nm": 34}, "structure": {"cell": {"a": 3.973, "c": 19.873}, "sites": [["Pd", "2a", 0, 0, 0], ["Pd", "4d", 0, 0.5, 0.25], ["Pd", "8g", 0, 0.5, 0.0952], ["Cu", "2b", 0, 0, 0.5], ["As", "4e", 0, 0, 0.1687]], "relaxed_in": "r²SCAN", "starting_structure": "a calculated one from the Alexandria database"}, "ground_state": {"method": "r²SCAN", "program": "dft", "energy_above_hull_meV_per_atom": 42, "magnetic_order": "none"}, "notes_on_the_results": {"notes": ["The free electrons' plasma energy is 4.75 eV (4.2 across c and 5.6 along c). The plasmon is given for light polarised along c, where the crystal conducts best. That polarisation's ε₁ first rises through zero at 6.26 eV, but with an ε₂ of 4.0 that is too damped to count as a plasmon. With such a loss a zero counts only if its width is under a fifth of its energy, and this one's width is more than that energy. That polarisation has no plasmon up to 24 eV.", "For light polarised along c, the ε₂ of the transitions between bands is already over 1 at 0.3 eV, the lowest energy that is looked at, so no onset is given.", "The absorption of a small sphere of it in water has no strong, clear peak between 0.5 and 5 eV, but rises to 87 μm² per μm³ by 5 eV. The sphere's plasmon needs ε₁ near −3.5 and a small ε₂.", "From 5.60 eV to 6.26 eV, ε₁ is negative for one polarisation and positive for another, and that is the widest of several such stretches. But to count as hyperbolic it has to be larger in size than ε₂ in both, and no such range is 0.05 eV wide. Within that stretch it comes nearest at 5.76 eV, where ε is 0.39 + 4.1i across c and −1.4 + 4.3i along c."]}, "run_times": {"this_property": ["r²SCAN single point with independent-particle optics (10 atoms, 512 k-points, 172 bands, k·p interpolation between the k-points): 2.0 min on 4 vCPUs (AMD EPYC)."]}}